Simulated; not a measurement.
{"formula": "Pb2(BO3)Br", "space_group": "P321", "property": "Seebeck coefficient against doping and temperature", "of": {"carriers": "holes"}, "method": {"name": "Boltzmann equation at a constant relaxation time, on r²SCAN's bands with spin–orbit coupling", "program": "The DFT code and BoltzTraP2 26.3.1", "known_error": "In our only tests with gaps over 1 eV in r²SCAN, on three oxides and TiCoSb, whose gaps reach 2.2 eV, it fell short of all 14 measured coefficients, typically by a third."}, "notes": ["BoltzTraP2 interpolated the bands from 226 k-points that symmetry leaves distinct, and misses further points near the edges by about 2 meV.", "Each mass is that of one parabolic band with as many holes and the same conductivity or Seebeck coefficient.", "The values without an axis are for grains of all orientations side by side.", "While one sign of carrier conducts, the coefficient depends on how the relaxation time changes with energy, and not on its length. The second set of values has scattering in proportion to the density of states, which in doped crystals missed measurements by more, nearly always falling short, and sometimes had the wrong sign.", "Doping only moves the Fermi level in the static crystal's bands, which is crude at 10²¹ per cm³. Phonon drag and polarons are left out, and whether the crystal can be so doped or so heated isn't calculated.", "The remaining notes are on the crystal's structure and ground state.", "The gap in r²SCAN is typically 20 to 30% too narrow, by our tests.", "With spin–orbit coupling a gap in r²SCAN is usually too narrow, so it needn't be nearer the real one than the gap without."], "caution": "Some of these results are doubtful; see the notes after them.", "values": {"net_doping_per_cm3": [1e+18, 1e+19, 1e+20, 1e+21], "seebeck_coefficient_microvolt_per_K": {"300 K": [638, 441, 253, 110], "600 K": [746, 548, 352, 167], "900 K": [787, 588, 391, 196]}, "seebeck_coefficient_with_scattering_by_density_of_states_microvolt_per_K": {"300 K": [552, 355, 168, 45], "600 K": [664, 466, 272, 106], "900 K": [728, 530, 333, 151]}, "seebeck_coefficient_by_axis_microvolt_per_K": {"a": {"300 K": [642, 445, 257, 115], "600 K": [750, 552, 355, 169], "900 K": [788, 590, 392, 196]}, "c": {"300 K": [628, 430, 241, 97], "600 K": [735, 537, 341, 160], "900 K": [782, 584, 387, 194]}}, "conductivity_over_relaxation_time_1e18_per_ohm_m_s": {"300 K": [0.021, 0.21, 2.1, 18], "600 K": [0.017, 0.17, 1.7, 15], "900 K": [0.014, 0.14, 1.3, 12]}, "conductivity_over_relaxation_time_by_axis_1e18_per_ohm_m_s": {"a": {"300 K": [0.023, 0.23, 2.3, 20], "600 K": [0.019, 0.19, 1.9, 17], "900 K": [0.015, 0.15, 1.5, 14]}, "c": {"300 K": [0.018, 0.18, 1.7, 13], "600 K": [0.013, 0.13, 1.2, 10], "900 K": [0.0097, 0.097, 0.96, 8.7]}}, "fermi_level_below_the_valence_band_top_eV": {"300 K": [-0.12, -0.06, 0.0, 0.1], "600 K": [-0.32, -0.2, -0.08, 0.06], "900 K": [-0.54, -0.36, -0.18, 0.02]}, "conductivity_mass_in_electron_masses": {"300 K": [1.3, 1.3, 1.4, 1.6], "600 K": [1.7, 1.7, 1.7, 1.9], "900 K": [2.1, 2.1, 2.1, 2.3]}, "seebeck_mass_in_electron_masses": {"300 K": [3.1, 3.1, 3.2, 4.1], "600 K": [3.5, 3.5, 3.6, 3.6], "900 K": [3.2, 3.2, 3.2, 3.1]}, "highest_power_factor_over_relaxation_time_1e10_W_per_m_K2_s": {"300 K": 22, "600 K": 42, "900 K": 47}, "doping_at_that_power_factor_per_cm3": {"300 K": 9e+20, "600 K": 1e+21, "900 K": 1e+21}, "seebeck_coefficient_at_that_power_factor_microvolt_per_K": {"300 K": 118, "600 K": 170, "900 K": 196}, "gap_of_these_bands_eV": 3.33}, "structure": {"cell": {"a": 4.99, "c": 6.79}, "sites": [["Pb", "2d", "1/3", "2/3", 0.21], ["B", "1a", 0, 0, 0], ["O", "3e", 0.7238, 0, 0], ["Br", "1b", 0, 0, 0.5]], "relaxed_in": "r²SCAN", "starting_structure": "a calculated one from the Open Quantum Materials Database"}, "ground_state": {"method": "r²SCAN", "program": "dft", "energy_above_hull_meV_per_atom": 0, "magnetic_order": "none"}, "notes_on_the_results": {"notes": ["The bands have a gap of 3.33 eV, against a gap of 3.70 eV without spin–orbit coupling.", "Within 0.3 eV of their top, the valence bands have maxima at a point near k = (0.39, 0, 0.3) (6 valleys, in one spin–orbit branch), at a point near k = (0.39, 0, 0.32) (6 valleys, in one spin–orbit branch, 0.07 eV lower) and at Γ (one valley, 0.24 eV lower). Here k is in the reciprocal axes of the conventional cell. Valleys with a barrier of under 15 meV between them count as one. Where the coupling parts the spins, a valley that is named for a point may lie beside it.", "The highest power factor is sought among the dopings of 10¹⁷ to 10²¹ per cm³ that give the coefficient the carriers' own sign, and leave the Fermi level within 0.5 eV of the gap. At 900 K it is still rising at one of those limits."]}, "run_times": {"this_property": ["r²SCAN+SOC single point with band energies, 3 runs (7 atoms, 100 k-points): from 7 s (bands at 38 k-points) to 17 s (bands at 171 k-points) on 16 vCPUs (AMD EPYC), summing to 37 s.", "BoltzTraP2, band interpolation and Boltzmann transport (7 atoms, 12 bands, 226 irreducible k-points): 10 s on 4 vCPUs (Intel Xeon).", "BoltzTraP2, band interpolation and search for valleys (7 atoms, 12 bands, 226 irreducible k-points): 4 s on 4 vCPUs (Intel Xeon).", "Together these used 11 vCPU-minutes."]}}